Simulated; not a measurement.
{"formula": "MgZnSe2", "space_group": "P3m1", "property": "point defect", "of": {"defect": "Se vacancy", "site": ["Se", "1a", 0, 0, 0.6157]}, "method": {"name": "DD-RSH-CAM supercell at one k-point, with the atoms held where r²SCAN+rVV10 left them after a search in PBEsol, and corrected for its size", "program": "VASP 6.6.1, with our DFT code for the band gap and the permittivities, and pydefect 0.10.1 for the correction", "known_error": "Seven anion vacancies' levels were 0.2 eV from measured ones on average."}, "notes": ["Charges from +2 to −4 were calculated, in a supercell of 48 atoms whose images lie 10.6 Å apart. There, at one mean-value k-point, away from Γ, VASP relaxed 22 defect structures with PBEsol, and then, with r²SCAN+rVV10, the best at each charge that the defect held. A relaxation stops, often at its first step in the second functional, once it is predicted to gain under 4 meV more in the first or 8 meV in the second, and that gain is counted. One that runs out of steps may have up to 50 meV left. The size correction (after Kumagai and Oba) uses a static permittivity of 8.0 to 8.1 by axis. Of two sites it is on the one that is lowest at a charge of +2, by 0.65 eV in PBEsol. Its other charges were started only there, and on another site its levels may differ.", "Only the nearest neighbours are listed, so longer bonds may be left out.", "The remaining notes are on the crystal's structure and ground state.", "The gap in r²SCAN+rVV10 is typically 20 to 30% too narrow, by our tests."], "caution": "Some of these results are doubtful; see the notes after them.", "values": {"host_band_gap_eV": 3.59, "stable_charges": [2, 0, -2], "further_charges_may_be_stable": true, "transition_levels": [{"charges": "+2/0", "above_valence_band_eV": 2.36, "below_conduction_band_eV": 1.24}, {"charges": "0/-2", "above_valence_band_eV": 3.52, "below_conduction_band_eV": 0.08}]}, "structure": {"cell": {"a": 4.086, "c": 6.706}, "sites": [["Mg", "1a", 0, 0, 0], ["Zn", "1b", "1/3", "2/3", 0.4989], ["Se", "1a", 0, 0, 0.6157], ["Se", "1b", "1/3", "2/3", 0.1341]], "relaxed_in": "r²SCAN+rVV10", "starting_structure": "a calculated one from the Open Quantum Materials Database"}, "ground_state": {"method": "r²SCAN+rVV10", "program": "our DFT code", "energy_above_hull_meV_per_atom": 33, "magnetic_order": "none"}, "notes_on_the_results": {"notes": ["VASP then ran DD-RSH-CAM on six of the defect's structures and on the perfect cell, with the atoms held. Those are the states that were stable in r²SCAN or might become so, and the hybrid hasn't tested any other charge. The valence-band top is the perfect cell's highest level, moved by r²SCAN's step from its k-point to the true top, and the gap of 3.6 eV is DD-RSH-CAM's by our DFT code. DD-RSH-CAM's share of exact exchange falls from 100% at short range to 19% at long range, which is the inverse of the crystal's electronic permittivity, and is half way between at 0.4 Å.", "As the Fermi level rises through the gap, the defect's charge goes from +2 to 0, then −2. (+2/0) lies 2.36 eV above the valence-band top and 1.24 eV below the conduction-band bottom. It takes more than one electron at once (negative U), and there the charge +1 lies 0.41 eV higher. (0/−2) lies 3.52 eV above the valence-band top and 0.08 eV below the conduction-band bottom. It takes more than one electron at once, but there the charge −1 lies 0.08 eV higher, so near that a negative U isn't shown.", "Counting from the valence-band top, the study from r²SCAN+rVV10's energies, in HSE06's gap of 2.8 eV, has (+2/0) at 1.81 eV; (0/−2) at 2.69 eV. That puts (+2/0) 0.97 eV and (0/−2) 0.09 eV below HSE06's conduction-band bottom.", "At a charge of +2, one Mg atom nearby moves 1.2 Å away from the site, and then has 4 Se at 2.46 to 2.83 Å. At a charge of 0, its 3 nearest Zn (at first 2.49 Å away) move by up to 0.7 Å outwards and 0.6 Å inwards, and its nearest Mg (at first 2.58 Å away) moves about 0.35 Å inwards. At a charge of −2, one Zn atom nearby moves 1.4 Å towards the site, and then has 2 Zn at 2.44 to 2.83 Å, 1 Se at 2.64 Å and 1 Mg at 3.05 Å, while one other Zn atom moves 0.8 Å towards the site.", "At a charge of 0, DD-RSH-CAM leaves a force of 0.9 eV/Å, net of any in the perfect cell, on an atom, so that state might gain up to some tenths of an eV by relaxing.", "That near the conduction-band bottom, and at so high a charge, (0/−2) may not lie in the gap at all, given the error of the correction for the cell's size.", "The remaining notes are on the crystal's structure and ground state.", "Another structure of this formula, one from Alexandria in space group Pna2_1, lies 9 meV per atom below the crystal."]}, "run_times": {"this_property": ["Our DFT code, r²SCAN DFPT permittivity and Born charges with their ground state (4 atoms, 196 k-points, further k-points of its own for the field's response): 31 s on 4 vCPUs (AMD EPYC).", "Our DFT code, RPA@r²SCAN dielectric matrix at one q-point with its ground state (4 atoms, 9 k-points, 870 empty bands, 150 eV screening cutoff): 16 s on 4 vCPUs (AMD EPYC).", "Our DFT code, DD-RSH-CAM single point (4 atoms, 144 k-points): 17 s on 16 vCPUs (AMD EPYC).", "Our DFT code, r²SCAN single point, 2 runs (4 atoms): 5 s (450 k-points) and 6 s (144 k-points) on 4 vCPUs (AMD EPYC).", "Our DFT code, r²SCAN single point with band energies, 2 runs (4 atoms, 144 k-points): 4 s (bands at 4 k-points) and 6 s (bands at 82 k-points) on 4 vCPUs (AMD EPYC).", "Our DFT code, HSE06 single point (4 atoms, 144 k-points): 14 s on 16 vCPUs (AMD EPYC).", "Our DFT code, r²SCAN single point with band energies (4 atoms, 240 k-points, bands at 4 k-points): 7 s on 4 vCPUs (AMD EPYC).", "Our DFT code, r²SCAN DFPT Γ-point phonons, permittivity and Born charges with their ground state (4 atoms, 196 k-points, further k-points of its own for the field's response): 58 s on 4 vCPUs (AMD EPYC).", "pydefect, finite-size charge corrections, 32 runs: 2 to 4 s each on 4 vCPUs (AMD EPYC), summing to 85 s.", "Its runs, timed or not, include those on the perfect crystal, and the semilocal search for the defect's structures."]}}